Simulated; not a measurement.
{"formula": "CsYBe2Br8", "space_group": "R-3", "property": "refractive index and optical absorption", "method": {"name": "r²SCAN+rVV10 by independent particles, moved to HSE06's gap, without excitons, local fields, phonons or spin–orbit coupling", "program": "dft", "known_error": "In our tests on 54 crystals with direct gaps over 1.2 eV, it missed the refractive index measured below the gap by 3% on average, while Abbe numbers were about a quarter too high, and absorption near the edge was often only half the measured."}, "notes": ["The onsets rest on HSE06's gap, which is too narrow in such halides, and leave out excitons, which lower a real edge and so take back part of that error. In our tests on five, that gap lay from 1.5 eV under the measured edge of absorption to 0.3 above it.", "Coordinates of k are in the reciprocal axes of the conventional cell.", "The remaining notes are on the crystal's structure and ground state.", "The gap of a halide in r²SCAN+rVV10 is typically 25 to 35% too narrow, by our tests."], "caution": "The crystal's structure or ground state is in some doubt; see the notes after the results.", "values": {"refractive_index_at_long_wavelengths": 1.85, "electronic_permittivity": 3.41, "refractive_index_at_589_nm": 1.88, "refractive_index_at_589_nm_by_polarisation": {"across c": 1.88, "along c": 1.89}, "birefringence_at_long_wavelengths": 0.006, "birefringence_at_589_nm": 0.008, "abbe_number": 31, "onset_of_direct_absorption_at_1_per_μm_eV": 4.46, "onset_above_band_gap_eV": 0.06, "onset_of_direct_absorption_at_10_per_μm_eV": 5.14, "direct_absorption_at_589_nm_per_μm": 0, "efficiency_of_an_ideal_solar_cell_0.5_μm_thick_by_direct_absorption_percent": 0.0}, "structure": {"cell": {"a": 6.561, "c": 28.658}, "sites": [["Cs", "3a", 0, 0, 0], ["Y", "3b", 0, 0, 0.5], ["Be", "6c", 0, 0, 0.2509], ["Br", "6c", 0, 0, 0.3238], ["Br", "18f", -0.0077, 0.3148, 0.2236]], "relaxed_in": "r²SCAN+rVV10", "starting_structure": "a calculated one from the Alexandria database"}, "ground_state": {"method": "r²SCAN+rVV10", "program": "dft", "energy_above_hull_meV_per_atom": 30, "magnetic_order": "none"}, "notes_on_the_results": {"notes": ["Every transition is moved up by 0.78 eV, which makes the least direct gap 4.45 eV, as in HSE06. The band gap in HSE06 is 4.41 eV, and without phonons nothing is absorbed between the two.", "The transition across r²SCAN+rVV10's least direct gap, at a point near k = (0.63, −0.35, 0.2), is weak: its Kane energy 2|p|²/m is 0.02 eV, as a mean over polarisations (0.02 across c and 0.01 along c). The first transition at that point whose mean Kane energy is 1 eV or more lies 1.61 eV higher.", "The polarisations' onsets lie close together: their spread, from where one reaches 1 per μm to where all do, is 0.01 eV.", "Up to 11 eV, the mean ε₂, smoothed by 0.1 eV, has peaks of 2.5 at 5.8 eV, 4.2 at 7.7 eV and 5.0 at 9.3 eV.", "Spin–orbit coupling, which is left out, narrows the band gap by 0.13 eV, but hardly changes the least direct one.", "The remaining notes are on the crystal's structure and ground state.", "The crystal's relaxation moved far from the starting structure."]}, "run_times": {"this_property": ["HSE06 single point with band energies (12 atoms, 25 k-points, bands at 6 k-points): 12 s on 16 vCPUs (AMD EPYC).", "r²SCAN+rVV10 single point with independent-particle optics (12 atoms, 49 k-points, 108 bands, k·p interpolation between the k-points): 57 s on 4 vCPUs (Intel Xeon).", "r²SCAN+rVV10 single point with independent-particle optics (12 atoms, 49 k-points, 1 k-point for the optics, 36 empty bands): 46 s on 4 vCPUs (Intel Xeon).", "Together these used 10 vCPU-minutes."]}}